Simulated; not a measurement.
{"material": "amorphous Si₃₅Hf₃₄La₃₁ oxynitride with 29% N", "nominal_atomic_percent": {"Hf": 13.02, "La": 11.87, "N": 17.89, "O": 43.81, "Si": 13.4}, "how_its_cells_were_made": "The learned potential PET-MAD-S 1.6 cooled 6 melts of about 100 atoms (starting temperature 4100 to 4500 K) at 91 to 99 K/ps, with its pressure corrected to DFT's, to 45% of their starting temperature, and then to 300 K in a few ps. VASP, in r²SCAN+rVV10 without spin, then relaxed each glass's atoms and volume at 0 K. Springs kept the hot anions from pairing. So fast a quench leaves more disorder than a real glass has, and the composition may really crystallise or unmix.", "cell": "Number 4 of 6. One cell's values scatter about the glass's.", "atoms_in_the_cell": {"Hf": 13, "La": 12, "N": 18, "O": 45, "Si": 14}, "structure": {"method": "A learned potential's quench, last relaxed in r²SCAN+rVV10 by our DFT code.", "cubic_cell_side_angstrom": 11.081, "positions_angstrom": {"Hf": [[0.15, 7.56, 5.64], [3.37, 1.34, 4.95], [5.41, 10.12, 4.4], [4.95, 4.12, 6.52], [0.86, 1.82, 2.64], [2.79, 10.55, 8.52], [5.22, 1.86, 8.36], [4.33, 4.67, 10.12], [2.79, 8.52, 3.8], [2.12, 2.65, 8.34], [0.93, 10.72, 5.99], [3.9, 1.83, 0.33], [3.7, 7.86, 10.03]], "La": [[7.19, 6.57, 9.23], [10.14, 9.01, 8.95], [9.12, 9.81, 3.87], [6.66, 10.15, 10.55], [0.42, 4.71, 10.64], [6.86, 1.48, 2.36], [6.26, 7.68, 2.26], [7.98, 2.8, 9.76], [1.47, 4.66, 4.84], [1.32, 9.84, 0.99], [4.4, 7.75, 6.7], [9.46, 5.21, 2.7]], "N": [[6.84, 5.45, 2.61], [9.0, 4.7, 8.07], [3.46, 1.16, 9.31], [10.9, 0.16, 10.49], [0.56, 5.78, 6.85], [6.63, 3.55, 7.6], [7.92, 3.34, 3.59], [9.33, 1.06, 8.42], [2.39, 7.84, 1.96], [6.47, 0.38, 8.6], [4.76, 8.19, 4.13], [5.03, 3.38, 1.69], [6.11, 5.37, 10.96], [9.36, 7.17, 6.77], [5.19, 4.2, 4.45], [8.92, 2.61, 6.05], [7.75, 5.17, 5.46], [1.05, 0.58, 7.98]], "O": [[9.52, 5.97, 0.49], [4.61, 2.12, 6.41], [2.25, 9.35, 10.07], [10.6, 2.44, 1.05], [8.24, 8.18, 10.72], [5.5, 2.78, 10.16], [5.79, 9.79, 6.37], [2.18, 7.34, 5.27], [10.76, 0.18, 2.08], [7.66, 3.41, 0.88], [2.11, 2.81, 6.33], [5.32, 0.48, 0.74], [3.04, 6.08, 0.09], [0.47, 9.27, 4.43], [4.01, 3.67, 8.31], [0.52, 9.05, 7.09], [0.28, 2.68, 9.32], [6.54, 6.89, 6.92], [2.91, 2.96, 3.53], [3.36, 10.45, 3.9], [2.3, 1.13, 1.43], [3.43, 5.41, 2.76], [10.53, 6.61, 9.16], [4.39, 9.19, 8.63], [7.87, 0.01, 6.32], [1.08, 5.27, 1.75], [3.0, 10.83, 6.43], [8.46, 0.71, 0.55], [10.74, 8.39, 0.21], [10.2, 0.29, 5.87], [8.88, 1.01, 3.73], [10.85, 6.2, 4.22], [2.8, 3.42, 10.77], [4.74, 6.38, 8.97], [3.27, 5.44, 6.6], [5.23, 8.37, 0.12], [1.36, 0.94, 4.35], [7.67, 9.16, 8.31], [2.45, 7.31, 8.29], [7.81, 7.9, 4.68], [6.84, 10.04, 3.02], [1.9, 4.76, 8.82], [8.93, 7.9, 2.18], [10.64, 3.11, 3.84], [5.18, 1.06, 4.09]], "Si": [[9.08, 1.06, 6.77], [2.05, 5.89, 7.67], [4.19, 3.96, 3.06], [7.87, 6.87, 5.92], [10.9, 1.09, 9.06], [9.13, 2.49, 4.35], [6.43, 4.44, 1.23], [8.1, 3.99, 6.77], [10.08, 0.89, 0.69], [9.4, 7.61, 0.65], [10.12, 5.94, 7.73], [6.85, 4.54, 4.08], [6.93, 10.33, 7.43], [2.44, 6.19, 1.66]]}}, "density": {"method": "The volume that VASP's r²SCAN+rVV10 gave after the learned potential's quench.", "known_error": "It was 4% from the measured density (root mean square) in 45 oxide glasses and dense films.", "g_per_cm3": 6.53}, "thermal_conductivity": {"method": "Calculated by the harmonic theory of Allen and Feldman, in r²SCAN+rVV10 without spin, by our plane-wave PAW DFT code. That relaxed the cell's atoms again at its volume, to 0.003 eV/Å, and found its force constants by perturbation theory, at 500 eV and Γ. They were interpolated to 4×4×4 wavevectors, with the long-ranged forces of the Born charges. A mode's diffusivity sums its couplings to the others by the heat flux, and we gave that sum's delta function a Gaussian's standard deviation of 1.2 meV, which is four spacings of the lower half of the modes. The modes have Bose–Einstein statistics, and the structure is frozen at every temperature. Anharmonicity, the long free paths of sound waves, any electrons' heat and a film's interfaces are left out.", "known_error": "It usually reads low, and it failed its check on films. For about 55 bulk oxide glasses at room temperature, it gave a median 0.8 of the measured value, and 0.65 to 1.1 for eight in ten. About a quarter of those were measured as diffusivities, which we multiplied by our own heat capacities. For 19 oxide and nitride films the median was 0.8 too, but that range was 0.5 to 1.6, and it predicted the changes between one laboratory's films no better than assuming none. In–Zn and In–Ga–Zn oxides read 0.45 to 0.75, and no oxide of Hf or Zr could be checked. Other temperatures are nearly unchecked, and the cold values can be much lower still, as Si₃N₄'s was at 100 K.", "at_300_k_w_per_m_k": 0.703, "along_x_y_and_z_at_300_k_w_per_m_k": [0.679, 0.712, 0.718], "by_temperature_w_per_m_k": {"100 K": 0.361, "150 K": 0.488, "200 K": 0.583, "250 K": 0.652, "300 K": 0.703, "400 K": 0.768, "500 K": 0.806, "600 K": 0.83}}, "dielectric_response": {"method": "Perturbation theory in r²SCAN+rVV10 by our DFT code, on a shifted 2×2×2 mesh, with the ions' part from the harmonic modes at Γ. One soft mode can dominate that part in a cell.", "known_error": "These weren't themselves checked against measurements. In 356 oxide cells both constants were a median 2% above those of a method in VASP, whose static constant erred by about 25% against measured oxides. That one was 1.6 to 1.8 times too high for five of nine films with much La or Zr, and only 0.4 to 0.6 of the four highest measured constants, those of Nb₂O₅, SrTa₂O₆, LaLuO₃ and a bismuth borate.", "electronic_dielectric_constant": 4.32, "static_dielectric_constant": 19.8, "mean_born_charges_e": {"Hf": 4.62, "La": 4.22, "N": -2.72, "O": -2.4, "Si": 3.3}}, "run_times": ["r²SCAN+rVV10 relaxation, perturbation theory with a field and Allen–Feldman sums in our DFT code (102 atoms): 655 s on 16 vCPUs (AMD EPYC)."]}